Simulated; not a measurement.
{"material": "amorphous Hf₂Si₂O₅N₂", "defect": "Ta in place of Hf", "method": "These results are calculated by density functional theory, in the hybrid HSE06 unless a key names another functional. The film is modelled by 6 periodic cells, with no surface, which were chosen from 12 for a low energy, a wide gap and few dangling bonds. First the learned potential PET-MAD-S 1.6 quenched them from the melt at about 70 K/ps, with springs to keep hot anions from pairing. r²SCAN then aged each by keeping whichever of over 100 local disturbances lowered it, and r²SCAN+rVV10 relaxed it to zero stress. Plain r²SCAN then relaxed its atoms once more. Each site is a random Hf atom of a cell. The film only relaxes about the defect, and isn't melted or annealed with it, so an impurity that was there during growth may be bonded otherwise. Our plane-wave PAW DFT code relaxed each charge at fixed volume and spin, first in r²SCAN (500 eV) from distorted starts and from the neighbouring charges' structures, and then in HSE06 (450 eV) from the best of those, at Γ. Spin–orbit coupling and zero-point motion are left out. Charged cells have Kumagai and Oba's correction, and vertical levels that of Gake et al., both in our own code, with the film's dielectric constants from perturbation theory in r²SCAN, at Γ in one to three of its cells.", "known_error": "In our tests, mostly on vacancies, H and main-group guests in oxides and nitrides, a site's thermodynamic level in HSE06 moved by 0.05 eV in VASP at the same structures (root mean square), by 0.2 in a cell four times as large, and by 0.2 with 60% more starts, which moved a mean of six sites by 0.1. Most hardly moved, and a few by 1 eV or more. Those starts moved HSE06's vertical levels by 0.4 eV, and formation energies in both HSE06 and r²SCAN by 0.2, apart from two sites in Si₃N₄. Where we compared them, HSE06's gaps of such cells lay from about 1.5 eV under measured ones (SiO₂ and AlN) to about 1 over (Nb₂O₅), so whether a level near an edge is in a real film's gap isn't settled.", "check_against_measurements": "We found no measured level of an identified defect in an amorphous nitride. In HSE06, eleven vertical levels in amorphous oxides were 0.9 eV from measured absorption, photoemission and detrapping energies (root mean square), which misses our bar of 0.6, though an absorption also has the attraction that these leave out. The error in a change was 1.2 eV, against 2.1 for predicting none. HSE06's thermodynamic levels in two silicate glasses failed against redox potentials in melts: under 80% of pairs were in order, and changes were worse than predicting none. A melt compensates each charge and these cells don't, and the errors follow the defect's charge, by about 1 eV for each unit.", "definitions": "A level is the Fermi level at which two relaxed charges are equal in energy, whatever barrier lies between them. A vertical level keeps the atoms of its first charge, and has no attraction between electron and hole. Each method's edges are its own highest filled and lowest empty levels of the same cell with nothing added. They can be tail states, and they and the film's own traps can lie on the miscoordinated atoms that a fast quench leaves. U is the level at which a charge gains an electron less that at which it loses one. It is given only at sites where every carrier is on or beside the defect, and the spin on the Ta changes in both steps with no bond between anions made or broken, so its mean needn't be the difference of the mean levels. A carrier counts as spread if under about half of it lies in a sphere of 15 atoms' volume. So small a cell can't hold a shallow, hydrogen-like state. A state with no unpaired electron is spin-restricted. Each method has its own state of each charge, which is the lowest that it found, except that one with a spread carrier has to be 0.7 eV lower to count, and one with a carrier trapped elsewhere 0.5 eV. Charges that weren't tried can be lower, as the film itself can trap further carriers. A bond is any contact within 0.45 Å of the covalent radii's sum that no third atom bridges at over 80°. Formation energies have the Fermi level at the method's own valence edge, and exchange atoms with bcc Ta and hcp Hf. They leave out what the glass itself gained, where undoing the defect shows a gain. If the Ta held all the change, its formal valence would be the charge plus 4.", "charges_tried": ["+1", "0", "−1"], "sites": 6, "levels": [{"charges": "+1/0", "above_valence_edge_in_hse06_ev": {"mean": 3.39, "standard_deviation": 0.33, "sites": 6}, "below_conduction_edge_in_hse06_ev": {"mean": 1.0, "standard_deviation": 0.39, "sites": 6}, "above_valence_edge_by_site_in_hse06_ev": [3.08, 2.88, 3.49, 3.74, 3.5, 3.64], "above_valence_edge_in_r2scan_ev": {"mean": 2.76, "standard_deviation": 0.3, "sites": 6}}, {"charges": "0/−1", "above_valence_edge_in_hse06_ev": {"mean": 3.64, "standard_deviation": 0.31, "sites": 6}, "below_conduction_edge_in_hse06_ev": {"mean": 0.74, "standard_deviation": 0.29, "sites": 6}, "above_valence_edge_by_site_in_hse06_ev": [3.68, 3.44, 3.2, 3.57, 3.93, 4.03], "above_valence_edge_where_all_carriers_are_on_or_beside_the_defect_in_hse06_ev": {"mean": 3.68, "standard_deviation": 0.33, "sites": 5}, "above_valence_edge_in_r2scan_ev": {"mean": 3.08, "standard_deviation": 0.3, "sites": 6}, "notes_on_hse06": ["At 1 of the 6 sites a carrier lies mainly on the film's atoms beyond the defect's first neighbours at charge −1, in a trap that the film has anyway or that the defect made."]}, {"charges": "+1/−1", "above_valence_edge_in_hse06_ev": {"mean": 3.52, "standard_deviation": 0.26, "sites": 6}, "below_conduction_edge_in_hse06_ev": {"mean": 0.87, "standard_deviation": 0.29, "sites": 6}, "above_valence_edge_by_site_in_hse06_ev": [3.38, 3.16, 3.35, 3.65, 3.72, 3.84], "above_valence_edge_where_all_carriers_are_on_or_beside_the_defect_in_hse06_ev": {"mean": 3.59, "standard_deviation": 0.21, "sites": 5}, "above_valence_edge_in_r2scan_ev": {"mean": 2.92, "standard_deviation": 0.19, "sites": 6}, "notes_on_hse06": ["At 1 of the 6 sites a carrier lies mainly on the film's atoms beyond the defect's first neighbours at charge −1, in a trap that the film has anyway or that the defect made."]}], "vertical_levels": [{"from_charge": "+1", "to_charge": "0", "above_valence_edge_in_hse06_ev": {"mean": 4.19, "standard_deviation": 0.25, "sites": 4}, "below_conduction_edge_in_hse06_ev": {"mean": 0.24, "standard_deviation": 0.12, "sites": 4}, "above_valence_edge_by_site_in_hse06_ev": [4.3, 3.84, 4.23, null, 4.4, null], "notes_on_hse06": ["At 2 of the 6 sites there is no value, as a carrier lay away from the defect, the orbital nearest the gap wasn't the defect's, the changed state wasn't found on it, or a calculation failed. The mean leaves such sites out."]}, {"from_charge": "0", "to_charge": "+1", "above_valence_edge_in_hse06_ev": {"mean": 2.19, "standard_deviation": 0.4, "sites": 6}, "below_conduction_edge_in_hse06_ev": {"mean": 2.19, "standard_deviation": 0.46, "sites": 6}, "above_valence_edge_by_site_in_hse06_ev": [1.89, 1.89, 2.64, 1.75, 2.37, 2.64]}, {"from_charge": "−1", "to_charge": "0", "above_valence_edge_in_hse06_ev": {"mean": 1.91, "standard_deviation": 0.9, "sites": 5}, "below_conduction_edge_in_hse06_ev": {"mean": 2.52, "standard_deviation": 0.97, "sites": 5}, "above_valence_edge_by_site_in_hse06_ev": [2.19, null, 0.84, 2.52, 1.11, 2.91], "notes_on_hse06": ["At 1 of the 6 sites there is no value, as a carrier lay away from the defect, the orbital nearest the gap wasn't the defect's, the changed state wasn't found on it, or a calculation failed. The mean leaves such sites out."]}], "u_by_charge_in_hse06_ev": {"0": {"mean": 0.2, "standard_deviation": 0.39, "sites": 5}}, "states_in_hse06": [{"charge": "+1", "sites_where_it_is_the_lowest_of_the_charges_tried_somewhere_in_the_gap": 6, "sites_by_unpaired_electrons": {"0": 6}, "bonds_of_the_added_Ta": {"O": {"mean_number": 3.7, "mean_length_angstrom": 2.01}, "N": {"mean_number": 1.7, "mean_length_angstrom": 2.06}}, "formation_energy_in_r2scan_ev": {"mean": 0.26, "standard_deviation": 0.27, "sites": 6}}, {"charge": "0", "sites_by_where_its_carriers_lie": {"on or beside the defect": 6}, "sites_where_it_is_the_lowest_of_the_charges_tried_somewhere_in_the_gap": 4, "sites_by_unpaired_electrons": {"1": 6}, "sites_by_element_with_most_spin": {"Ta": 6}, "spin_on_the_added_Ta_where_the_state_has_unpaired_electrons": {"mean": 0.61, "standard_deviation": 0.12, "sites": 6}, "bonds_of_the_added_Ta": {"O": {"mean_number": 3.5, "mean_length_angstrom": 2.04}, "N": {"mean_number": 1.7, "mean_length_angstrom": 2.11}}, "formation_energy_in_r2scan_ev": {"mean": 3.02, "standard_deviation": 0.16, "sites": 6}}, {"charge": "−1", "sites_by_where_its_carriers_lie": {"on or beside the defect": 5, "some trapped elsewhere in the film": 1}, "sites_where_it_is_the_lowest_of_the_charges_tried_somewhere_in_the_gap": 6, "sites_by_unpaired_electrons": {"0": 5, "2": 1}, "sites_by_element_with_most_spin": {"Ta": 1}, "the_guests_spin_and_bonds_are_of": "the 5 of these sites with no carrier elsewhere", "bonds_of_the_added_Ta": {"O": {"mean_number": 3.4, "mean_length_angstrom": 2.04}, "N": {"mean_number": 1.4, "mean_length_angstrom": 2.1}, "Si": {"mean_number": 0.4, "mean_length_angstrom": 2.62}}, "formation_energy_in_r2scan_ev": {"mean": 6.09, "standard_deviation": 0.4, "sites": 6}}], "film": {"cells": 6, "atoms_in_a_cell": {"Hf": 20, "N": 20, "O": 50, "Si": 20}, "atoms_of_all_its_cells_by_number_of_bonds_in_r2scan": {"Hf": {"4": 2, "5": 24, "6": 61, "7": 29, "8": 3, "9": 1}, "N": {"3": 69, "4": 50, "5": 1}, "O": {"2": 114, "3": 172, "4": 14}, "Si": {"4": 116, "5": 4}}, "density_in_r2scan_rvv10_g_per_cm3": 6.23, "static_dielectric_constant_in_r2scan": 11.96, "electronic_dielectric_constant_in_r2scan": 3.82, "gap_in_hse06_ev": 4.39, "gap_in_r2scan_ev": 3.43, "cells_found_to_trap_one_hole_stably_with_nothing_added_in_hse06": "6 of 6", "level_of_that_hole_above_valence_edge_in_hse06_ev": {"mean": 0.72, "standard_deviation": 0.17, "sites": 6}, "cells_found_to_trap_one_electron_stably_with_nothing_added_in_hse06": "6 of 6", "level_of_that_electron_above_valence_edge_in_hse06_ev": {"mean": 3.81, "standard_deviation": 0.25, "sites": 6}}, "run_times": ["a batch of r²SCAN relaxations in our DFT code, 76 runs (110 atoms): 11 to 862 s each on 16 vCPUs (AMD EPYC, Intel Xeon).", "a batch of HSE06 relaxations in our DFT code, 31 runs (110 atoms): 42 to 468 s each on 16 vCPUs (AMD EPYC).", "a batch of HSE06 single points in our DFT code, 6 runs (110 atoms): 121 to 259 s each on 16 vCPUs (AMD EPYC)."]}